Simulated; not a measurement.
{"formula": "PSeS3", "space_group": "P2_1/c", "property": "band gap", "method": {"name": "HSE06, without phonons or spin–orbit coupling, but for the values that name the coupling", "program": "dft", "known_error": "In our tests on 150 semiconductors to which it gave 1 to 4 eV, HSE06 missed the measured gap by 0.3 eV on average, and was up to about 1 eV too narrow in ionic ones."}, "notes": ["HSE06's band edges were sought on its k-mesh, at points where the ground state's bands lie at or near their edges, and where its own levels pointed to a narrower gap. So a place that symmetry doesn't fix is usually taken from those bands, and is only rough.", "Coordinates of k are in the reciprocal axes of the conventional cell."], "caution": "The crystal's structure or ground state is in some doubt; see the notes after the results.", "structure": {"cell": {"a": 6.576, "b": 9.328, "c": 9.723, "beta": 119.48}, "sites": [["P", "4e", 0.0891, 0.082, 0.0947], ["Se", "4e", 0.102, 0.6218, 0.1469], ["S", "4e", 0.195, 0.8218, 0.8896], ["S", "4e", 0.208, 0.2412, 0.9982], ["S", "4e", 0.3511, 0.0059, 0.2834]], "relaxed_in": "r²SCAN+rVV10", "starting_structure": "a calculated one from the Open Quantum Materials Database"}, "values": {"band_gap_eV": 2.54, "gap_type": "indirect", "valence_top_at": "Γ", "conduction_bottom_at": "near k = (0.06, 0.01, 0.29)", "least_direct_gap_eV": 2.62, "least_direct_gap_at": "near k = (0.01, 0.01, 0.27)", "band_gap_with_spin_orbit_eV": 2.54}, "ground_state": {"method": "r²SCAN+rVV10", "program": "dft", "energy_above_hull_meV_per_atom": 64, "band_gap_eV": 1.85, "magnetic_order": "none"}, "notes_on_the_results": {"notes": ["At their nearest, the two edges' k-points lie 0.26 Å⁻¹ apart.", "Spin–orbit coupling doesn't change the gap in r²SCAN on this structure, and so is taken not to change HSE06's.", "The remaining notes are on the crystal's structure and ground state.", "The crystal's relaxation moved far from the starting structure."]}, "run_times": {"this_property": ["HSE06 single point with band energies (20 atoms, 20 k-points, bands at 8 k-points): 28 s on 16 vCPUs (AMD EPYC).", "r²SCAN single point (20 atoms, 20 k-points): 12 s on 4 vCPUs (AMD EPYC).", "r²SCAN single point (20 atoms, 84 k-points): 11 s on 16 vCPUs (AMD EPYC).", "r²SCAN single point with band energies, 3 runs (20 atoms, 20 k-points): from 11 s (bands at 51 k-points) to 17 s (bands at 71 k-points) on 16 vCPUs (AMD EPYC), summing to 43 s.", "r²SCAN+SOC single point with band energies (20 atoms, 20 k-points, with a search for the band edges over many further k-points): 24 s on 16 vCPUs (AMD EPYC).", "Together these used 29 vCPU-minutes.", "Of these, the runs added for a study of the band edges with spin–orbit coupling (methods run: r²SCAN, r²SCAN+SOC) used 22 vCPU-minutes.", "A calculation may also rest on runs that weren't added for it."]}}